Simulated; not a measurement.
{"formula": "TmAuIn", "space_group": "P-62m", "property": "electric field gradients and quadrupole couplings", "method": {"name": "r²SCAN", "program": "our DFT code", "known_error": "These runs use's own PAW data, which differ from the ground state's."}, "notes": ["The gradients are for atoms at rest. Vzz is the tensor's principal value of largest size. A coupling is the size of eQVzz/h, for the isotope's tabulated quadrupole moment Q (Stone, IAEA, INDC(NDS)-0833, 2021). A site's number counts its element's sites in the structure's order.", "Spin–orbit coupling is left out, which can move the gradients at and beside Au and In. In our tests it moved some heavy elements' by next to nothing, and Bi's in Bi₂Se₃ by over half.", "In our tests on five metals of lanthanides with 4f in the core, each relaxed in both codes, our DFT code's and VASP's gradients at atoms other than the lanthanide and Pt differed by up to a quarter, and small ones and their asymmetries by more.", "Any hyperfine field from the 4f moments of Tm is left out.", "The remaining notes are on the crystal's structure and ground state.", "Tm is calculated as trivalent, with its 4f electrons held in the core, so their moment and levels are left out. Its PAW file is pslibrary's, regenerated with an added f projector that was set by agreement with VASP.", "The ground state's values with spin–orbit coupling are our DFT code's without it, plus the changes that VASP finds in r²SCAN, since our DFT code can't add it with our PAW files that hold 4f electrons in the core."], "caution": "Some of these results are doubtful; see the notes after them.", "values": {"sites": {"Tm": {"Vzz_1e21_V_per_m2": null}, "Au1": {"Vzz_1e21_V_per_m2": 16.7, "asymmetry": 0.0, "Vzz_axis": "along c", "isotope": "197Au", "quadrupole_coupling_size_MHz": 221, "highest_NQR_line_MHz": 110}, "Au2": {"Vzz_1e21_V_per_m2": 19.2, "asymmetry": 0.0, "Vzz_axis": "along c", "isotope": "197Au", "quadrupole_coupling_size_MHz": 253, "highest_NQR_line_MHz": 127}, "In": {"Vzz_1e21_V_per_m2": -6.57, "asymmetry": 0.59, "isotope": "115In", "quadrupole_coupling_size_MHz": 123, "highest_NQR_line_MHz": 19.9}}}, "structure": {"cell": {"a": 7.686, "c": 3.867}, "sites": [["Tm", "3f", 0.4022, 0, 0], ["Au", "1a", 0, 0, 0], ["Au", "2d", "1/3", "2/3", 0.5], ["In", "3g", 0.7358, 0, 0.5]], "relaxed_in": "r²SCAN", "starting_structure": "a calculated one from the Materials Project"}, "ground_state": {"method": "r²SCAN", "program": "our DFT code", "energy_above_hull_meV_per_atom": 0, "magnetic_order_without_4f_moments": "none"}, "notes_on_the_results": {"notes": ["In 10²¹ V/m², Vzz comes out as −7.76 (asymmetry 0.79) at Tm. That isn't given as a value, since the 4f electrons are frozen as a round shell, which leaves out their own gradient.", "By Löwdin's projections in our DFT code, Au1's d orbitals hold 9.54 electrons, and dxy + dx²−y² − (dxz + dyz)/2 − dz² is 0.00, with z along the axis of Vzz; Au2's d orbitals hold 9.53 electrons, and dxy + dx²−y² − (dxz + dyz)/2 − dz² is −0.02, with z along the axis of Vzz. These counts move charge from anions to cations, so they compare only between sites with like neighbours, and to about 0.03 electron. A positive imbalance makes Vzz more positive, but uneven p orbitals, which aren't counted, often outweigh it.", "The gradient at Au1 and Au2 is less sure than the known error says. Those of linear gold(I) were 11 to 38% too small, and those of square-planar gold(III) up to 1.9 mm/s off, most of all where the measured one is near zero.", "At In, a coarser mesh of k-points may change the gradient by up to a quarter, or by 0.04 × 10²¹ V/m² where it is small.", "The remaining notes are on the crystal's structure and ground state.", "Learned potentials relaxed some other structures of this formula and put them higher, and DFT didn't calculate them, so one may still be lower."]}, "run_times": {"this_property": ["Our DFT code, r²SCAN single point with electric field gradients (9 atoms, 2,541 k-points): 2.3 min on 4 vCPUs (Intel Xeon).", "Our DFT code, r²SCAN single point with electric field gradients on a coarser k-mesh as a check (9 atoms, 1,377 k-points): 68 s on 4 vCPUs (Intel Xeon).", "Our DFT code, r²SCAN single point (9 atoms, 637 k-points): 41 s on 4 vCPUs (AMD EPYC).", "Together these used 16 vCPU-minutes."]}}